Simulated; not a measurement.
{"formula": "Sn2TeS6", "space_group": "P-31m", "property": "Seebeck coefficient against doping and temperature", "of": {"carriers": "electrons"}, "method": {"name": "Boltzmann equation at a constant relaxation time, on r²SCAN's bands with spin–orbit coupling and without rVV10", "program": "The DFT code and BoltzTraP2 26.3.1", "known_error": "In our tests on 18 doped crystals with gaps under 1 eV in r²SCAN, it missed 76 measured coefficients by 24 μV/K in the median, and nine in ten by under 100."}, "notes": ["BoltzTraP2 interpolated the bands from 141 k-points that symmetry leaves distinct, and misses further points near the edges by about 1 meV.", "Each mass is that of one parabolic band with as many electrons and the same conductivity or Seebeck coefficient. Those are of the electrons alone, and count the undoped crystal's own among them.", "The values without an axis are for grains of all orientations side by side.", "While one sign of carrier conducts, the coefficient depends on how the relaxation time changes with energy, and not on its length. The second set of values has scattering in proportion to the density of states, which in doped crystals missed measurements by more, nearly always falling short, and sometimes had the wrong sign.", "Doping only moves the Fermi level in the static crystal's bands, which is crude at 10²¹ per cm³. Phonon drag and polarons are left out, and whether the crystal can be so doped or so heated isn't calculated.", "The remaining notes are on the crystal's structure and ground state.", "Without spin–orbit coupling, a narrow gap in r²SCAN+rVV10 of a compound of Sb, Te, Hg or Tl can be too wide as well as too narrow."], "caution": "Some of these results are doubtful; see the notes after them.", "structure": {"cell": {"a": 6.427, "c": 5.988}, "sites": [["Sn", "2c", "1/3", "2/3", 0], ["Te", "1a", 0, 0, 0], ["S", "6k", 0.3456, 0, 0.2485]], "relaxed_in": "r²SCAN+rVV10", "starting_structure": "a calculated one from the Alexandria database"}, "values": {"net_doping_per_cm3": [1e+18, 1e+19, 1e+20, 1e+21], "seebeck_coefficient_microvolt_per_K": {"300 K": [-562, -365, -182, -67], "600 K": [-670, -473, -280, -116], "900 K": [-535, -524, -331, -148]}, "seebeck_coefficient_with_scattering_by_density_of_states_microvolt_per_K": {"300 K": [-511, -313, -119, -48], "600 K": [-594, -397, -206, -76], "900 K": [-414, -453, -264, -101]}, "seebeck_coefficient_by_axis_microvolt_per_K": {"a": {"300 K": [-574, -377, -192, -72], "600 K": [-683, -485, -292, -121], "900 K": [-579, -534, -340, -152]}, "c": {"300 K": [-526, -329, -142, -16], "600 K": [-606, -408, -214, -48], "900 K": [-272, -449, -261, -86]}}, "conductivity_over_relaxation_time_1e18_per_ohm_m_s": {"300 K": [0.038, 0.38, 3.9, 38], "600 K": [0.039, 0.39, 3.9, 37], "900 K": [0.052, 0.37, 3.7, 35]}, "conductivity_over_relaxation_time_by_axis_1e18_per_ohm_m_s": {"a": {"300 K": [0.043, 0.43, 4.7, 52], "600 K": [0.048, 0.49, 4.9, 51], "900 K": [0.067, 0.49, 4.9, 49]}, "c": {"300 K": [0.028, 0.27, 2.5, 10], "600 K": [0.019, 0.19, 1.7, 8.8], "900 K": [0.022, 0.13, 1.2, 7.5]}}, "undoped_seebeck_coefficient_microvolt_per_K": {"600 K": -246, "900 K": -184}, "undoped_seebeck_coefficient_with_scattering_by_density_of_states_microvolt_per_K": {"600 K": -69, "900 K": -27}, "undoped_seebeck_coefficient_by_axis_microvolt_per_K": {"a": {"600 K": -393, "900 K": -277}, "c": {"600 K": 194, "900 K": 189}}, "undoped_conductivity_over_relaxation_time_1e18_per_ohm_m_s": {"600 K": 0.00079, "900 K": 0.034}, "undoped_conductivity_over_relaxation_time_by_axis_1e18_per_ohm_m_s": {"a": {"600 K": 0.00089, "900 K": 0.041}, "c": {"600 K": 0.00059, "900 K": 0.02}}, "undoped_carriers_of_each_sign_per_cm3": {"600 K": 1.2e+16, "900 K": 5.5e+17}, "fermi_level_above_the_conduction_band_bottom_eV": {"300 K": [-0.11, -0.04, 0.03, 0.18], "600 K": [-0.27, -0.15, -0.02, 0.17], "900 K": [-0.44, -0.27, -0.09, 0.14]}, "conductivity_mass_in_electron_masses": {"300 K": [0.75, 0.74, 0.71, 0.75], "600 K": [0.73, 0.73, 0.73, 0.76], "900 K": [0.76, 0.76, 0.77, 0.81]}, "seebeck_mass_in_electron_masses": {"300 K": [1.7, 1.7, 1.8, 2.3], "600 K": [2.0, 2.0, 2.0, 2.1], "900 K": [2.0, 2.0, 2.0, 2.0]}, "highest_power_factor_over_relaxation_time_1e10_W_per_m_K2_s": {"300 K": 19, "600 K": 51, "900 K": 76}, "doping_at_that_power_factor_per_cm3": {"300 K": 6e+20, "600 K": 7e+20, "900 K": 9e+20}, "seebeck_coefficient_at_that_power_factor_microvolt_per_K": {"300 K": -90, "600 K": -135, "900 K": -159}, "with_a_coefficient_of_at_least_100_microvolt_per_K": {"highest_power_factor_over_relaxation_time_1e10_W_per_m_K2_s": {"300 K": 18}, "doping_at_that_power_factor_per_cm3": {"300 K": 4e+20}, "seebeck_coefficient_at_that_power_factor_microvolt_per_K": {"300 K": -102}}, "gap_of_these_bands_eV": 0.97}, "ground_state": {"method": "r²SCAN+rVV10", "program": "dft", "energy_above_hull_meV_per_atom": 38, "magnetic_order": "none"}, "notes_on_the_results": {"notes": ["The undoped crystal's own electrons and holes change the coefficient by 10 μV/K or more up to 10¹⁸ per cm³ at 900 K, and the second set's often at heavier doping and lower temperature too. Those values hang on the gap, and on giving electrons and holes the same relaxation time. r²SCAN usually makes a gap too narrow. HSE06 gives these bands a gap of 1.36 eV.", "The bands have a gap of 0.97 eV, against a gap of 0.98 eV without spin–orbit coupling.", "Within 0.3 eV of their bottom, the conduction bands have minima at a point near k = (0.64, −0.28, 0.33) (2 valleys), at a point near k = (0.67, −0.33, 0.33) (2 valleys, 0.05 eV higher), at a point near k = (0.33, 0.33, 0.2) (2 valleys, 0.09 eV higher) and at a point near k = (0.33, 0.33, 0.2) (2 valleys, 0.24 eV higher). Here k is in the reciprocal axes of the conventional cell. Valleys with a barrier of under 15 meV between them count as one.", "The undoped values hang on the gap, and the coefficient above all on the assumption that electrons and holes have the same relaxation time. At 600 K they hold only for a perfect crystal, since a real one's defects can outnumber so few carriers. At 300 K the gap is too wide for the sums to give them.", "The highest power factor is sought among the dopings of 10¹⁷ to 10²¹ per cm³ that give the coefficient the carriers' own sign, and leave the Fermi level within 0.5 eV of the gap. At 300 K its coefficient is under 100 μV/K in size, so the carriers' own conduction of heat would leave a poor thermoelectric."]}, "run_times": {"this_property": ["r²SCAN single point, 2 runs (9 atoms): 7 s (4×4×4 k-mesh) and 16 s (252 k-points) on 4 vCPUs (AMD EPYC).", "r²SCAN single point with band energies, 4 runs (9 atoms, 4×4×4 k-mesh): from 12 s (bands at 21 k-points) to 16 s (bands at 45 k-points) on 4 vCPUs (AMD EPYC), summing to 56 s.", "r²SCAN+SOC single point with band energies, 3 runs (9 atoms, 4×4×4 k-mesh): from 5 s (bands at 14 k-points) to 14 s (bands at 130 k-points) on 16 vCPUs, summing to 32 s.", "BoltzTraP2, band interpolation and Boltzmann transport (9 atoms, 6 bands, 141 irreducible k-points): 5 s on 4 vCPUs (AMD EPYC).", "BoltzTraP2, band interpolation and search for valleys (9 atoms, 6 bands, 141 irreducible k-points): 3 s on 4 vCPUs (AMD EPYC).", "Together these used 14 vCPU-minutes."]}}